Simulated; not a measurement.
{"series": "MoO(PhEt)* → Mo(PhEt)* + O* (PhEt is ethylbenzene, C8H10) on Mo(321)", "what_changes": "the layer that covers the face", "about": "These values are gathered from the members' own records, and the series may have further members that aren't given here. A pair of members is compared in the methods that have both. The methods disagree on it if two put it in opposite orders, each by more than any stated margin, and it's otherwise too close to tell if one is within that margin. Signs are counted likewise. A percentage is null where the mean size is within the margin. Agreement between methods doesn't show that they're right.", "quantities": [{"quantity": "the top above the reactants, in eV", "methods_and_checks": ["Plane-wave PAW DFT. rev-vdW-DF2 made the structures and vibrations, from starts that learned potentials proposed, and r²SCAN+rVV10, optB88-vdW and RPBE are single points on those structures. optB88-vdW is close kin to rev-vdW-DF2, so their agreement shows little. RPBE has no dispersion, so it binds large fragments too weakly, to the slab and to each other. A star marks what is adsorbed. Energies are electronic, with no zero-point energy unless they say so. PET-MAD ran with D3 dispersion. A covered cell keeps its whole layer, and no barrier to getting through that is counted. Against 15 barriers of small molecules on Ru, Rh, Ir and NiAl, derived from measurements (three are those of functionals that match molecular beams, one of them RPBE), the mean absolute error was 0.41 eV (46% of the mean size) in rev-vdW-DF2, 0.50 (55%) in r²SCAN+rVV10, 0.35 (39%) in optB88-vdW and 0.16 (18%) in RPBE. On average rev-vdW-DF2 put the 7 from the gas 0.56 eV (77%) too low, the 5 splittings on the surface 0.29 eV (31%) too low and the 3 recombinations 0.28 eV (22%) too high. In rev-vdW-DF2, 29 differences between them of over 0.2 eV (0.87 on average) were 58% off, and 86% had the right sign. So rev-vdW-DF2 missed our pass mark (0.2 eV and 25%, with differences under 50% off and 85% right in sign). RPBE met it. Trends between faces are barely tested. No measured case had a halogen, a precursor or a large ligand, or was on Mo or a silicide. That check is of clean faces. Among spectators only two values were checked, water's binding among O on Ru and CO's barrier to burning among O on Rh (with 0.44 of a layer, against the measured 0.5), and the mean absolute error was 0.18 eV (20% of the mean size) in rev-vdW-DF2, 0.33 (37%) in r²SCAN+rVV10, 0.18 (21%) in optB88-vdW and 0.27 (30%) in RPBE. These are too few for a pass."], "members": [{"member": "none", "r²SCAN+rVV10": 1.02, "RPBE": 0.9}, {"member": "O*, 22 in the cell, or 13.2 a nm²", "note": "Its own record lists doubts. ", "rev-vdW-DF2": 1.86, "r²SCAN+rVV10": 2.0, "optB88-vdW": 1.85, "RPBE": 1.56}]}]}